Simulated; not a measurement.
{"formula": "Mg4TiAu5", "space_group": "Pmmm", "property": "Bader charges", "method": {"name": "r²SCAN, with Bader's analysis of the density", "program": "our DFT code", "known_error": "In our tests on over 100 crystals, our DFT code's and VASP's mean charges of an element differed by 0.01 e in the median, and by about 0.3 e at most, in perchlorates, where our DFT code's match a calculation with all the electrons."}, "notes": ["Sites are numbered by element in the order of the structure's list, and are given only where an element's atoms differ by 0.05 e or more.", "A Bader charge is not an oxidation state: in a salt it's usually smaller, and in an alloy it also counts how the atoms share the space.", "Our own script averages the atoms' charges, and gives any maximum of the density on a bond between two like atoms of a non-metal or metalloid to those atoms.", "Electrons between the atoms, as in an electride, count as an atom's unless the density has a maximum there.", "The values leave out spin–orbit coupling.", "The remaining notes are on the crystal's structure and ground state.", "r²SCAN can give a metal moments that are too large, or that the real one lacks, and can choose the wrong order."], "caution": "The crystal's structure or ground state is in some doubt; see the notes after the results.", "structure": {"cell": {"a": 3.198, "b": 6.441, "c": 16.885}, "sites": [["Mg", "4u", 0, 0.24, 0.2005], ["Mg", "4u", 0, 0.2529, 0.4007], ["Ti", "2m", 0, 0.2753, 0], ["Au", "1d", 0.5, 0, 0.5], ["Au", "1h", 0.5, 0.5, 0.5], ["Au", "2s", 0.5, 0, 0.0904], ["Au", "2s", 0.5, 0, 0.3047], ["Au", "2t", 0.5, 0.5, 0.1071], ["Au", "2t", 0.5, 0.5, 0.298]], "relaxed_in": "r²SCAN", "starting_structure": "a calculated one from the Alexandria database"}, "values": {"mean_charges_e": {"Mg": 1.62, "Ti": 1.44, "Au": -1.58}, "charges_of_unlike_sites_e": {"Au1": -1.59, "Au2": -1.66, "Au3": -1.46, "Au4": -1.67, "Au5": -1.57, "Au6": -1.57}, "mean_basin_volumes_Å3": {"Mg": 5.7, "Ti": 10.8, "Au": 28.1}}, "ground_state": {"method": "r²SCAN", "program": "our DFT code", "energy_above_hull_meV_per_atom": 13, "magnetic_order": "antiferromagnetic", "kind_of_order_is_decided_in_this_method": false}, "notes_on_the_results": {"notes": ["The remaining notes are on the crystal's structure and ground state.", "The crystal's relaxation began in space group P4/mmm with 10 atoms in the primitive cell, and didn't keep that symmetry.", "The magnetic order is undecided, since the lowest states are too close to rank with confidence.", "Against the structure on which the magnetic orders were first compared, the lowest one's relaxation shifts atoms by up to 0.16 Å."]}, "run_times": {"this_property": ["Our DFT code, r²SCAN single point with Bader charges (40 atoms, 128 k-points, spin-polarised): 3.4 min on 16 vCPUs (Intel Xeon)."]}}